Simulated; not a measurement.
{"formula": "Mg4Sb2O9", "space_group": "P-3c1", "property": "band gap", "method": {"name": "HSE06, without phonons or spin–orbit coupling, but for the values that name the coupling", "program": "dft"}, "notes": ["The change that spin–orbit coupling makes to the gap is from HSE06 made self-consistent with it."], "structure": {"cell": {"a": 5.169, "c": 13.962}, "sites": [["Mg", "4d", "1/3", "2/3", 0.0175], ["Mg", "4d", "1/3", "2/3", 0.3131], ["Sb", "4c", 0, 0, 0.1441], ["O", "6f", 0.2864, 0, 0.25], ["O", "12g", 0.0288, 0.3525, 0.9144]], "relaxed_in": "r²SCAN", "starting_structure": "a calculated one from the Alexandria database"}, "values": {"band_gap_eV": 4.82, "gap_type": "indirect", "valence_top_at": "M", "conduction_bottom_at": "Γ", "least_direct_gap_eV": 4.86, "least_direct_gap_at": "Γ", "band_gap_with_spin_orbit_eV": 4.83, "gap_type_with_spin_orbit": "indirect, but nearly direct", "least_direct_gap_with_spin_orbit_eV": 4.85}, "ground_state": {"method": "r²SCAN", "program": "dft", "energy_above_hull_meV_per_atom": 0, "band_gap_eV": 3.73, "band_gap_with_spin_orbit_eV": 3.74, "magnetic_order": "none"}, "notes_on_the_results": {"on_the_method": {"known_error": "In our tests on crystals other than halides to which it gave 4 to 6 eV, HSE06 missed 14 measured band gaps by 0.4 eV on average, nearly always too narrow, and 28 edges of absorption by as much, either way."}}, "run_times": {"this_property": ["HSE06 single point with band energies (30 atoms, 36 k-points, bands at 3 k-points): 65 s on 16 vCPUs (AMD EPYC).", "HSE06 single point (30 atoms, 36 k-points): 26 s on 16 vCPUs (AMD EPYC).", "HSE06+SOC single point (30 atoms, 36 k-points): 2.0 min on 32 vCPUs (AMD EPYC).", "Together these used 89 vCPU-minutes."]}}